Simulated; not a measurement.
{"formula": "BaPuO3", "space_group": "Pnma", "property": "surface energy and band edges", "of": {"face": "(0 1 0)", "terminations": ["O, with Pu at 0.37 Å beneath it as cut", "BaO, with O at 1.81 Å beneath it as cut"]}, "method": {"name": "r²SCAN on a slab, with HSE06 for the band edges that are marked so", "program": "dft", "known_error": "Magnets with a gap are untested, and on ten faces of other crystals ionisation energies were on average 0.8 eV too low in r²SCAN and 0.4 eV off in HSE06, and up to 1.7 and 1.1 too low."}, "notes": ["The slab was started in the crystal's magnetic order, and no other was tried at the face.", "Its f electrons can settle in other orbitals than the crystal's, which isn't checked directly. In our tests that moved a metal's surface energy by about 0.1 J/m², and made an oxide's far too high.", "The moments are sizes, for each element's outermost atoms, however deep those lie. Each is within a sphere whose radius is about 0.4 of its atom's shortest bond, so a change in that bond at the face changes the value by that alone.", "The cut breaks 15.6 Ba–O (2.75 to 3.25 Å) and 5.2 Pu–O (2.24 Å) bonds per nm², for the two new faces together.", "The slab's two sides differ, so its energy and stress are their means, and any pair of numbers is in the order of the terminations.", "The slab's atoms weren't shaken in DFT, so any distortion that orders the orbitals at the face may have been missed. In our tests with a U on six faces whose ions have a choice of orbitals, shaking lowered two surface energies, by 12 and 23%.", "The slab is bare and stoichiometric. A learned potential (PET-OMat) chose its cut and starting positions, from which r²SCAN relaxed it, with its middle held. A reconstruction may have been missed.", "The remaining notes are on the crystal's structure and ground state.", "A partly filled 5f shell has several states in r²SCAN, and a calculation can end in one that is up to 0.1 eV per atom above the lowest, with another gap and another ranking of the magnetic orders.", "r²SCAN puts the filled 5f levels of plutonium too high and the empty ones too low, so the real gap may be much wider than r²SCAN's, as it was by 1.5 to 2 eV in our tests of three dioxides.", "r²SCAN can choose the wrong magnetic order, or give one to a crystal that really has none."], "caution": "The crystal's structure or ground state is in some doubt; see the notes after the results.", "values": {"mean_surface_energy_J_per_m2": 0.86, "ionisation_energy_eV": [3.09, 2.06], "electron_affinity_eV": [2.31, 1.28], "ionisation_energy_hse06_eV": [4.19, 3.37], "electron_affinity_hse06_eV": [1.63, 0.8], "mean_tensile_surface_stress_averaged_over_directions_N_per_m": 1.1, "outer_atoms_move_out_from_slab_middle_A": [{"O": -0.4}, {"Ba": -0.15, "O": -0.07}], "moment_within_spheres_of_topmost_atoms_μB": [{"Pu": 3.45}, {"Pu": 3.5}], "their_moment_within_spheres_in_the_crystal_μB": [{"Pu": 3.56}, {"Pu": 3.56}]}, "structure": {"cell": {"a": 6.188, "b": 8.759, "c": 6.216}, "sites": [["Ba", "4c", 0.0169, 0.25, 0.4905], ["Pu", "4a", 0, 0, 0], ["O", "4c", 0.4846, 0.25, 0.5722], ["O", "8d", 0.2323, 0.5428, 0.731]], "relaxed_in": "r²SCAN", "starting_structure": "a measured one from the Crystallography Open Database", "slab": {"atoms": 60, "thickness_A": 26.3, "surface_cell": {"a": 6.19, "b": 6.22, "gamma": 90.0}}}, "ground_state": {"method": "r²SCAN", "program": "dft", "energy_above_hull_meV_per_atom": 0, "magnetic_order": "ferromagnetic", "kind_of_order_is_decided_in_this_method": false}, "notes_on_the_results": {"notes": ["The values leave out spin–orbit coupling, which takes the crystal's gap from 0.78 to 0.73 eV, and can move both band edges.", "The remaining notes are on the crystal's structure and ground state.", "The ground state's moments on plutonium are the spins alone, without the orbital moments that spin–orbit coupling brings. The real moments on plutonium, and their order, may be quite different, or they may vanish.", "The magnetic order is undecided, since the lowest states are too close to rank with confidence.", "The gap depends on the order: in r²SCAN and on the same k-points, another state, with opposed spins and no net moment, has a gap that is 0.06 eV wider."]}, "run_times": {"this_property": ["The learned potential PET-OMat, first guess at the structure, which DFT may not use (20 atoms): 9 s on 4 vCPUs (AMD EPYC).", "The learned potential PET-OMat, screening and relaxations of candidate slabs, 4 runs (at most 96 atoms): from 60 s (1 face) to 2.8 min (12 faces) on 16 vCPUs, summing to 5.8 min.", "r²SCAN single point, with its SCF unconverged, 3 runs (60 atoms, spin-polarised, cell with vacuum): from 35 min to 71 min (both of those: 25 k-points) on 16 vCPUs (Intel Xeon), summing to 2.5 h.", "r²SCAN single point, 3 runs (60 atoms, spin-polarised, cell with vacuum): from 28 min to 44 min (both of those: 25 k-points) on 32 vCPUs, summing to 1.7 h.", "r²SCAN single point, 10 runs (spin-polarised): from 3.3 min (20 atoms, 100 k-points) to 33 min (60 atoms, 20 k-points, cell with vacuum) on 16 vCPUs, summing to 1.7 h.", "r²SCAN relaxation in a fixed cell (40 atoms, 16 k-points, spin-polarised, cell with vacuum, 7 steps): 86 s on one H100 GPU.", "r²SCAN relaxation in a fixed cell, 2 runs (60 atoms, spin-polarised, cell with vacuum): 2.5 h (12 k-points, 11 steps) and 2.6 h (16 k-points, 9 steps) on 32 vCPUs (Intel Xeon).", "r²SCAN relaxation in a fixed cell, 2 runs (40 atoms, 12 k-points, spin-polarised, cell with vacuum, 7 steps): 81 min to 2.4 h each on 4 vCPUs (AMD EPYC).", "r²SCAN relaxation in a fixed cell (60 atoms, 12 k-points, spin-polarised, cell with vacuum, 9 steps): 76 min on 16 vCPUs (Intel Xeon).", "r²SCAN relaxation in a fixed cell, with its SCF unconverged, 2 runs (60 atoms, spin-polarised, cell with vacuum): 29 min (16 k-points) and 33 min (12 k-points) on 16 vCPUs (Intel Xeon).", "r²SCAN single point with band energies, 2 runs (60 atoms, bands at 16 k-points, spin-polarised, cell with vacuum): 31 min (20 k-points) and 32 min (25 k-points) on 32 vCPUs (Intel Xeon).", "r²SCAN single point with band energies (20 atoms, 24 k-points, bands at 1 k-point, spin-polarised): 5.4 min on 4 vCPUs (Intel Xeon).", "r²SCAN single point with band energies, 2 runs (spin-polarised): 3.2 min (20 atoms, 64 k-points, bands at 1 k-point) and 42 min (60 atoms, 20 k-points, bands at 16 k-points, cell with vacuum) on 16 vCPUs (Intel Xeon).", "HSE06 single point with band energies, 2 runs (20 atoms, 24 k-points, bands at 2 k-points, spin-polarised): 2.8 to 4.8 min each on 16 vCPUs.", "PBEsol+U single point, 2 runs (20 atoms, 8 k-points, spin-polarised): 8 to 41 s each on 4 vCPUs.", "PBEsol+U search for the lowest filling of the orbitals (20 atoms, 8 k-points, spin-polarised, light settings): 2.8 min on 4 vCPUs (AMD EPYC).", "HSE06 single point, 3 runs (40 atoms, spin-polarised, cell with vacuum): from 1.9 h (6 k-points) to 6.3 h (9 k-points) on 16 vCPUs (Intel Xeon), summing to 11 h.", "r²SCAN single point with band energies, with its SCF unconverged (60 atoms, 20 k-points, bands at 16 k-points, spin-polarised, cell with vacuum): 21 min on 16 vCPUs (AMD EPYC).", "HSE06 single point, with its SCF unconverged, 2 runs (40 atoms, 6 k-points, spin-polarised, cell with vacuum): 2.9 to 7.9 min each on 16 vCPUs.", "Together these used 562 vCPU-hours and 86 s of an H100.", "These runs were for 3 cuts of its faces together."]}}